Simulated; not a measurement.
{"material": "amorphous Be₂Pr₂O₅ on GaN", "family": "amorphous insulators on GaN and silicon carbide", "design": {"channel": "GaN", "host": "Pr", "guest": "Be", "share": 0.5, "nitrogen": 0}, "what": "one periodic stack of amorphous Be₂Pr₂O₅ and GaN(0001), with two interfaces", "formula": "Be26Ga120Pr26H18N120O74", "method": "Quenched from the melt with the learned potential PET-MAD, and partly relaxed in r²SCAN (our DFT code) with the channel's inner planes held. The barriers use this stack's line-up, HSE06 edges for the channel, and dielectric-dependent PBE0 edges for the vibrating glass. The channel is two mirrored halves, whose backs are capped with hydrogen and face each other across a gap.", "check_against_measurements": {"summary": "Barriers for holes were compared with 18 photoemission values from three groups, mostly of simple oxides on GaN. A change of insulator within one group's values was 0.63 eV off, against 1.03 eV for predicting no change, but among the metal oxides alone it was hardly better than predicting no change. Barriers for electrons failed the same check (1.6 eV off, no better than no change), and oxynitrides, the interface's own dipole and the other properties are unchecked.", "properties": {"barrier for holes": {"bar": "missed, with an error in a change of 0.63 eV, where 0.5 was allowed and predicting no change gives 1.03", "least_change_taken_as_resolved": "0.65 eV"}}, "failed": {"barrier for electrons": "an error in a change of 1.63 eV, against a bar of 0.50 and 1.60 for predicting no change"}}, "known_limit": "Against 12 measured cases on GaN and SiC, ten of this method's conduction edges were within about 0.8 eV, as often high as low. MgO's was about 3 eV too low, and that of an oxide of Al and Ti 1.5 eV too high. So a change in the barrier for electrons between insulators was no better than predicting none. Where our DFT code holds a lanthanide's 4f shell in the core, it uses pslibrary's PAW files with an added f projector. That projector was set by agreement with VASP, so a repeat in VASP isn't wholly independent.", "caveats": ["The learned potential treated Pr as La. DFT has Pr with its 4f shell in the core, so the edges leave out any 4f levels.", "By our own rule, a cell is partly crystallised if its cations' strongest Bragg peak is over half a perfect crystal's. Glassy ones have 0.15 to 0.4 of it, and some lie between.", "The hybrid's gaps of these glasses can miss those of real films by about 2 eV either way. Silica's is 9.9 eV against a measured 8.9 (Afanas'ev and Stesmans, 2000), and MgO's barriers on GaN are 2.3 eV for holes and 0.1 for electrons, against a measured 1.2 and 2.8 (Supardan and colleagues, 2019)."], "quench_ps": 13.8, "partly_crystallised": false, "strongest_bragg_peak_of_the_cations": 0.175, "barriers_ev": {"electrons": 2.073, "holes": 0.704}, "r2scan_gap_at_one_k_point_ev": 2.113, "largest_force_left_ev_angstrom": 0.116, "structure_from_learned_potential": {"lattice_angstrom": [[9.567, 5.524, 0.0], [-9.567, 5.524, 0.0], [0.0, 0.0, 45.701]], "sites_fractional": [["Ga", 0.9952, 0.5015, 0.612], ["Ga", 0.1622, 0.8261, 0.6124], ["Ga", 0.0076, 0.9999, 0.6118], ["Ga", 0.1703, 0.3303, 0.6122], ["Ga", 0.3234, 0.6584, 0.6126], ["Ga", 0.3377, 0.1727, 0.6163], ["Ga", 0.5006, 0.498, 0.6148], ["Ga", 0.6594, 0.8253, 0.6131], ["Ga", 0.4932, 0.9942, 0.6177], ["Ga", 0.6667, 0.3349, 0.6127], ["Ga", 0.829, 0.6668, 0.6131], ["Ga", 0.8327, 0.1631, 0.6163], ["N", 0.163, 0.6632, 0.5977], ["N", 0.331, 0.0001, 0.6021], ["N", 0.1719, 0.1663, 0.5986], ["N", 0.3351, 0.4984, 0.5999], ["N", 0.4936, 0.8303, 0.601], ["N", 0.499, 0.3328, 0.5995], ["N", 0.6618, 0.6632, 0.5986], ["N", 0.8325, 0.9957, 0.6016], ["N", 0.6636, 0.1613, 0.602], ["N", 0.8304, 0.5011, 0.5988], ["N", 0.9984, 0.83, 0.5991], ["N", 0.9991, 0.3318, 0.6011], ["Ga", 0.1663, 0.6664, 0.5559], ["Ga", 0.3338, 0.001, 0.5582], ["Ga", 0.1684, 0.1668, 0.5565], ["Ga", 0.3345, 0.5, 0.557], ["Ga", 0.499, 0.8336, 0.5576], ["Ga", 0.4993, 0.3332, 0.5571], ["Ga", 0.6657, 0.6657, 0.5566], ["Ga", 0.8331, 0.9997, 0.5577], ["Ga", 0.666, 0.1653, 0.5582], ["Ga", 0.8328, 0.5004, 0.5565], ["Ga", 0.9997, 0.8325, 0.5566], ["Ga", 0.9996, 0.3328, 0.5575], ["N", 0.0, 0.5, 0.5431], ["N", 0.1667, 0.8333, 0.5431], ["N", 0.0, 0.0, 0.5431], ["N", 0.1667, 0.3333, 0.5431], ["N", 0.3333, 0.6667, 0.5431], ["N", 0.3333, 0.1667, 0.5431], ["N", 0.5, 0.5, 0.5431], ["N", 0.6667, 0.8333, 0.5431], ["N", 0.5, 0.0, 0.5431], ["N", 0.6667, 0.3333, 0.5431], ["N", 0.8333, 0.6667, 0.5431], ["N", 0.8333, 0.1667, 0.5431], ["Ga", 0.0, 0.5, 0.5003], ["Ga", 0.1667, 0.8333, 0.5003], ["Ga", 0.0, 0.0, 0.5003], ["Ga", 0.1667, 0.3333, 0.5003], ["Ga", 0.3333, 0.6667, 0.5003], ["Ga", 0.3333, 0.1667, 0.5003], ["Ga", 0.5, 0.5, 0.5003], ["Ga", 0.6667, 0.8333, 0.5003], ["Ga", 0.5, 0.0, 0.5003], ["Ga", 0.6667, 0.3333, 0.5003], ["Ga", 0.8333, 0.6667, 0.5003], ["Ga", 0.8333, 0.1667, 0.5003], ["N", 0.1667, 0.6667, 0.4863], ["N", 0.3333, 1.0, 0.4863], ["N", 0.1667, 0.1667, 0.4863], ["N", 0.3333, 0.5, 0.4863], ["N", 0.5, 0.8333, 0.4863], ["N", 0.5, 0.3333, 0.4863], ["N", 0.6667, 0.6667, 0.4863], ["N", 0.8333, 1.0, 0.4863], ["N", 0.6667, 0.1667, 0.4863], ["N", 0.8333, 0.5, 0.4863], ["N", 0.0, 0.8333, 0.4863], ["N", 1.0, 0.3333, 0.4863], ["Ga", 0.1667, 0.6667, 0.4435], ["Ga", 0.3333, 1.0, 0.4435], ["Ga", 0.1667, 0.1667, 0.4435], ["Ga", 0.3333, 0.5, 0.4435], ["Ga", 0.5, 0.8333, 0.4435], ["Ga", 0.5, 0.3333, 0.4435], ["Ga", 0.6667, 0.6667, 0.4435], ["Ga", 0.8333, 1.0, 0.4435], ["Ga", 0.6667, 0.1667, 0.4435], ["Ga", 0.8333, 0.5, 0.4435], ["Ga", 0.0, 0.8333, 0.4435], ["Ga", 1.0, 0.3333, 0.4435], ["N", 0.0, 0.5, 0.4294], ["N", 0.1667, 0.8333, 0.4294], ["N", 0.0, 0.0, 0.4294], ["N", 0.1667, 0.3333, 0.4294], ["N", 0.3333, 0.6667, 0.4294], ["N", 0.3333, 0.1667, 0.4294], ["N", 0.5, 0.5, 0.4294], ["N", 0.6667, 0.8333, 0.4294], ["N", 0.5, 0.0, 0.4294], ["N", 0.6667, 0.3333, 0.4294], ["N", 0.8333, 0.6667, 0.4294], ["N", 0.8333, 0.1667, 0.4294], ["Ga", 0.0, 0.5, 0.3866], ["Ga", 0.1667, 0.8333, 0.3866], ["Ga", 0.0, 0.0, 0.3866], ["Ga", 0.1667, 0.3333, 0.3866], ["Ga", 0.3333, 0.6667, 0.3866], ["Ga", 0.3333, 0.1667, 0.3866], ["Ga", 0.5, 0.5, 0.3866], ["Ga", 0.6667, 0.8333, 0.3866], ["Ga", 0.5, 0.0, 0.3866], ["Ga", 0.6667, 0.3333, 0.3866], ["Ga", 0.8333, 0.6667, 0.3866], ["Ga", 0.8333, 0.1667, 0.3866], ["N", 0.1667, 0.6667, 0.3726], ["N", 0.3333, 1.0, 0.3726], ["N", 0.1667, 0.1667, 0.3726], ["N", 0.3333, 0.5, 0.3726], ["N", 0.5, 0.8333, 0.3726], ["N", 0.5, 0.3333, 0.3726], ["N", 0.6667, 0.6667, 0.3726], ["N", 0.8333, 1.0, 0.3726], ["N", 0.6667, 0.1667, 0.3726], ["N", 0.8333, 0.5, 0.3726], ["N", 0.0, 0.8333, 0.3726], ["N", 1.0, 0.3333, 0.3726], ["H", 0.3333, 1.0, 0.3503], ["H", 0.1667, 0.1667, 0.3503], ["H", 0.3333, 0.5, 0.3503], ["H", 0.5, 0.8333, 0.3503], ["H", 0.6667, 0.6667, 0.3503], ["H", 0.6667, 0.1667, 0.3503], ["H", 0.8333, 0.5, 0.3503], ["H", 0.0, 0.8333, 0.3503], ["H", 1.0, 0.3333, 0.3503], ["Ga", 0.0061, 0.4992, 0.0012], ["Ga", 0.1679, 0.8286, 0.0026], ["Ga", 0.0004, 0.9972, 0.0027], ["Ga", 0.1659, 0.3224, 0.9958], ["Ga", 0.3342, 0.6704, 0.0006], ["Ga", 0.3277, 0.1561, 0.9978], ["Ga", 0.4995, 0.4938, 0.0079], ["Ga", 0.6702, 0.832, 0.0038], ["Ga", 0.4994, 0.0023, 0.0009], ["Ga", 0.6709, 0.3305, 0.9972], ["Ga", 0.8377, 0.6663, 0.0008], ["Ga", 0.8325, 0.1576, 0.9974], ["N", 0.1697, 0.6646, 0.0165], ["N", 0.3329, 0.9987, 0.0153], ["N", 0.1696, 0.1651, 0.014], ["N", 0.3316, 0.4966, 0.012], ["N", 0.5027, 0.8346, 0.0141], ["N", 0.4985, 0.325, 0.0122], ["N", 0.6667, 0.6608, 0.0152], ["N", 0.8343, 0.9983, 0.0161], ["N", 0.6707, 0.1662, 0.0131], ["N", 0.8346, 0.4974, 0.0135], ["N", 0.0014, 0.8302, 0.0152], ["N", 0.0016, 0.3262, 0.0117], ["Ga", 0.1667, 0.6665, 0.058], ["Ga", 0.3333, 0.0001, 0.0573], ["Ga", 0.1678, 0.1673, 0.0565], ["Ga", 0.3303, 0.4992, 0.0569], ["Ga", 0.4998, 0.834, 0.0571], ["Ga", 0.4999, 0.3291, 0.0569], ["Ga", 0.6685, 0.6674, 0.0584], ["Ga", 0.8341, 0.0014, 0.0578], ["Ga", 0.6682, 0.1668, 0.0561], ["Ga", 0.8334, 0.4992, 0.0564], ["Ga", 0.0004, 0.8331, 0.0576], ["Ga", 1.0, 0.3313, 0.0556], ["N", 0.0, 0.5, 0.0708], ["N", 0.1667, 0.8333, 0.0708], ["N", 0.0, 0.0, 0.0708], ["N", 0.1667, 0.3333, 0.0708], ["N", 0.3333, 0.6667, 0.0708], ["N", 0.3333, 0.1667, 0.0708], ["N", 0.5, 0.5, 0.0708], ["N", 0.6667, 0.8333, 0.0708], ["N", 0.5, 0.0, 0.0708], ["N", 0.6667, 0.3333, 0.0708], ["N", 0.8333, 0.6667, 0.0708], ["N", 0.8333, 0.1667, 0.0708], ["Ga", 0.0, 0.5, 0.1137], ["Ga", 0.1667, 0.8333, 0.1137], ["Ga", 0.0, 0.0, 0.1137], ["Ga", 0.1667, 0.3333, 0.1137], ["Ga", 0.3333, 0.6667, 0.1137], ["Ga", 0.3333, 0.1667, 0.1137], ["Ga", 0.5, 0.5, 0.1137], ["Ga", 0.6667, 0.8333, 0.1137], ["Ga", 0.5, 0.0, 0.1137], ["Ga", 0.6667, 0.3333, 0.1137], ["Ga", 0.8333, 0.6667, 0.1137], ["Ga", 0.8333, 0.1667, 0.1137], ["N", 0.1667, 0.6667, 0.1277], ["N", 0.3333, 1.0, 0.1277], ["N", 0.1667, 0.1667, 0.1277], ["N", 0.3333, 0.5, 0.1277], ["N", 0.5, 0.8333, 0.1277], ["N", 0.5, 0.3333, 0.1277], ["N", 0.6667, 0.6667, 0.1277], ["N", 0.8333, 1.0, 0.1277], ["N", 0.6667, 0.1667, 0.1277], ["N", 0.8333, 0.5, 0.1277], ["N", 0.0, 0.8333, 0.1277], ["N", 1.0, 0.3333, 0.1277], ["Ga", 0.1667, 0.6667, 0.1705], ["Ga", 0.3333, 1.0, 0.1705], ["Ga", 0.1667, 0.1667, 0.1705], ["Ga", 0.3333, 0.5, 0.1705], ["Ga", 0.5, 0.8333, 0.1705], ["Ga", 0.5, 0.3333, 0.1705], ["Ga", 0.6667, 0.6667, 0.1705], ["Ga", 0.8333, 1.0, 0.1705], ["Ga", 0.6667, 0.1667, 0.1705], ["Ga", 0.8333, 0.5, 0.1705], ["Ga", 0.0, 0.8333, 0.1705], ["Ga", 1.0, 0.3333, 0.1705], ["N", 0.0, 0.5, 0.1845], ["N", 0.1667, 0.8333, 0.1845], ["N", 0.0, 0.0, 0.1845], ["N", 0.1667, 0.3333, 0.1845], ["N", 0.3333, 0.6667, 0.1845], ["N", 0.3333, 0.1667, 0.1845], ["N", 0.5, 0.5, 0.1845], ["N", 0.6667, 0.8333, 0.1845], ["N", 0.5, 0.0, 0.1845], ["N", 0.6667, 0.3333, 0.1845], ["N", 0.8333, 0.6667, 0.1845], ["N", 0.8333, 0.1667, 0.1845], ["Ga", 0.0, 0.5, 0.2273], ["Ga", 0.1667, 0.8333, 0.2273], ["Ga", 0.0, 0.0, 0.2273], ["Ga", 0.1667, 0.3333, 0.2273], ["Ga", 0.3333, 0.6667, 0.2273], ["Ga", 0.3333, 0.1667, 0.2273], ["Ga", 0.5, 0.5, 0.2273], ["Ga", 0.6667, 0.8333, 0.2273], ["Ga", 0.5, 0.0, 0.2273], ["Ga", 0.6667, 0.3333, 0.2273], ["Ga", 0.8333, 0.6667, 0.2273], ["Ga", 0.8333, 0.1667, 0.2273], ["N", 0.1667, 0.6667, 0.2413], ["N", 0.3333, 1.0, 0.2413], ["N", 0.1667, 0.1667, 0.2413], ["N", 0.3333, 0.5, 0.2413], ["N", 0.5, 0.8333, 0.2413], ["N", 0.5, 0.3333, 0.2413], ["N", 0.6667, 0.6667, 0.2413], ["N", 0.8333, 1.0, 0.2413], ["N", 0.6667, 0.1667, 0.2413], ["N", 0.8333, 0.5, 0.2413], ["N", 0.0, 0.8333, 0.2413], ["N", 1.0, 0.3333, 0.2413], ["H", 0.3333, 1.0, 0.2636], ["H", 0.1667, 0.1667, 0.2636], ["H", 0.3333, 0.5, 0.2636], ["H", 0.5, 0.8333, 0.2636], ["H", 0.6667, 0.6667, 0.2636], ["H", 0.6667, 0.1667, 0.2636], ["H", 0.8333, 0.5, 0.2636], ["H", 0.0, 0.8333, 0.2636], ["H", 1.0, 0.3333, 0.2636], ["Pr", 0.3671, 0.0343, 0.7727], ["O", 0.8406, 0.1617, 0.657], ["Pr", 0.0822, 0.1729, 0.8161], ["O", 0.3095, 0.9489, 0.9148], ["O", 0.4462, 0.1613, 0.8639], ["O", 0.5651, 0.7811, 0.8418], ["Pr", 0.7166, 0.867, 0.7999], ["Pr", 0.8847, 0.6087, 0.6916], ["O", 0.8212, 0.4381, 0.852], ["O", 0.4736, 0.0114, 0.9611], ["O", 0.3891, 0.9019, 0.8081], ["O", 0.8113, 0.2907, 0.7804], ["O", 0.1859, 0.4333, 0.8971], ["O", 0.981, 0.991, 0.9633], ["O", 0.0001, 0.8529, 0.7005], ["Be", 0.0658, 0.8409, 0.8045], ["O", 0.0941, 0.3372, 0.7853], ["O", 0.4976, 0.5288, 0.8775], ["Pr", 0.934, 0.2391, 0.7463], ["O", 0.9235, 0.0524, 0.7741], ["O", 0.1293, 0.8288, 0.7721], ["Be", 0.046, 0.6829, 0.7572], ["O", 0.4693, 0.6469, 0.7284], ["O", 0.1521, 0.7924, 0.6524], ["O", 0.9349, 0.3843, 0.9009], ["Pr", 0.3533, 0.5234, 0.9305], ["O", 0.0248, 0.7079, 0.8264], ["Be", 0.1069, 0.164, 0.6662], ["Pr", 0.5681, 0.3843, 0.8368], ["Pr", 0.3324, 0.5608, 0.8548], ["O", 0.1551, 0.1184, 0.9089], ["Be", 0.4615, 0.7596, 0.747], ["Pr", 0.6634, 0.3703, 0.7535], ["O", 0.0914, 0.5744, 0.7576], ["Pr", 0.5653, 0.9053, 0.9317], ["Be", 0.8065, 0.6633, 0.7727], ["O", 0.6993, 0.7044, 0.7591], ["O", 0.052, 0.0212, 0.6516], ["Be", 0.0978, 0.5165, 0.8955], ["O", 0.6308, 0.0714, 0.8975], ["O", 0.1824, 0.8248, 0.9623], ["O", 0.8076, 0.6874, 0.6523], ["Be", 0.8311, 0.1265, 0.8405], ["Pr", 0.6599, 0.1887, 0.6844], ["O", 0.4313, 0.3555, 0.7579], ["O", 0.6338, 0.7879, 0.6535], ["O", 0.7647, 0.5316, 0.7949], ["O", 0.2458, 0.0728, 0.7303], ["O", 0.2729, 0.6273, 0.6522], ["O", 0.0584, 0.1572, 0.6987], ["O", 0.0414, 0.5354, 0.9627], ["Be", 0.7115, 0.7053, 0.9494], ["O", 0.7535, 0.6277, 0.8458], ["O", 0.3708, 0.2025, 0.6577], ["O", 0.8344, 0.9428, 0.9166], ["O", 0.1731, 0.4311, 0.7251], ["Pr", 0.717, 0.7671, 0.8775], ["O", 0.301, 0.1138, 0.9575], ["Be", 0.6243, 0.6743, 0.7295], ["Pr", 0.0088, 0.9243, 0.7472], ["Pr", 0.2224, 0.0253, 0.8653], ["Pr", 0.864, 0.513, 0.9304], ["O", 0.6923, 0.6855, 0.6997], ["O", 0.6654, 0.4384, 0.8938], ["Pr", 0.047, 0.3777, 0.6787], ["O", 0.8328, 0.6845, 0.9605], ["O", 0.5246, 0.4984, 0.6557], ["Be", 0.3183, 0.9698, 0.9496], ["Pr", 0.5019, 0.9565, 0.8541], ["Pr", 0.9979, 0.478, 0.8078], ["O", 0.8703, 0.0087, 0.8429], ["O", 0.1913, 0.3062, 0.9555], ["O", 0.41, 0.7655, 0.8956], ["O", 0.9945, 0.5255, 0.6523], ["O", 0.5634, 0.222, 0.7992], ["O", 0.1501, 0.6575, 0.9155], ["O", 0.2358, 0.8242, 0.8661], ["O", 0.2586, 0.6127, 0.8108], ["O", 0.8993, 0.6929, 0.8942], ["O", 0.162, 0.0057, 0.8146], ["Be", 0.5791, 0.0012, 0.7312], ["O", 0.3297, 0.6868, 0.9607], ["Be", 0.2736, 0.7937, 0.8991], ["Pr", 0.2323, 0.9781, 0.6822], ["O", 0.5751, 0.1339, 0.7382], ["Be", 0.148, 0.6548, 0.6631], ["Be", 0.6543, 0.6486, 0.6652], ["O", 0.7004, 0.0893, 0.8216], ["Be", 0.9219, 0.3913, 0.8657], ["O", 0.6786, 0.3365, 0.9575], ["Be", 0.5508, 0.4771, 0.9044], ["Be", 0.2692, 0.2169, 0.9354], ["Be", 0.3661, 0.7596, 0.7999], ["Be", 0.1438, 0.5578, 0.7278], ["O", 0.9471, 0.2774, 0.8469], ["Pr", 0.039, 0.8833, 0.9284], ["O", 0.4763, 0.9753, 0.6592], ["O", 0.3282, 0.3747, 0.823], ["Pr", 0.9899, 0.2071, 0.9141], ["O", 0.1445, 0.6375, 0.6992], ["O", 0.8978, 0.7933, 0.7967], ["Pr", 0.4483, 0.7655, 0.6843], ["O", 0.665, 0.3534, 0.6525], ["Pr", 0.3297, 0.4883, 0.7766], ["Pr", 0.5333, 0.2059, 0.9165], ["Pr", 0.8424, 0.9348, 0.6819], ["Be", 0.5339, 0.3592, 0.666], ["Be", 0.8548, 0.6564, 0.8189], ["O", 0.8989, 0.6489, 0.7459], ["O", 0.4336, 0.8668, 0.732], ["Be", 0.804, 0.5552, 0.8709], ["O", 0.4753, 0.7508, 0.7796], ["O", 0.6082, 0.6216, 0.926], ["Be", 0.1114, 0.6963, 0.8521], ["O", 0.5544, 0.3481, 0.7016], ["O", 0.1787, 0.3076, 0.6522], ["O", 0.8214, 0.1077, 0.9581], ["O", 0.7014, 0.0016, 0.7146], ["O", 0.4175, 0.3443, 0.9231], ["Be", 0.6897, 0.197, 0.8014], ["Pr", 0.3368, 0.3143, 0.7133], ["Be", 0.177, 0.6731, 0.9501], ["O", 0.0885, 0.5504, 0.8611], ["O", 0.6946, 0.8259, 0.964], ["O", 0.8565, 0.3571, 0.7109], ["Be", 0.8379, 0.9703, 0.9516]]}, "structure_after_r2scan": {"lattice_angstrom": [[9.567, 5.524, 0.0], [-9.567, 5.524, 0.0], [0.0, 0.0, 45.701]], "sites_fractional": [["Ga", 0.9954, 0.5064, 0.6122], ["Ga", 0.1643, 0.8313, 0.6125], ["Ga", 0.0063, 0.0037, 0.6123], ["Ga", 0.1697, 0.3336, 0.6128], ["Ga", 0.3234, 0.6616, 0.6134], ["Ga", 0.3385, 0.1769, 0.6164], ["Ga", 0.5008, 0.5013, 0.6148], ["Ga", 0.6586, 0.8283, 0.6135], ["Ga", 0.4945, 0.9993, 0.6177], ["Ga", 0.6672, 0.3383, 0.6124], ["Ga", 0.829, 0.6702, 0.6134], ["Ga", 0.8329, 0.1684, 0.6164], ["N", 0.1639, 0.6672, 0.5978], ["N", 0.3325, 0.0048, 0.6019], ["N", 0.1717, 0.1696, 0.5989], ["N", 0.3348, 0.5014, 0.6002], ["N", 0.4931, 0.8333, 0.6012], ["N", 0.4993, 0.3363, 0.5993], ["N", 0.6619, 0.6668, 0.5987], ["N", 0.8317, 0.9993, 0.6018], ["N", 0.6641, 0.165, 0.6016], ["N", 0.8308, 0.505, 0.5986], ["N", 0.9991, 0.8343, 0.5995], ["N", 0.9997, 0.3363, 0.6011], ["Ga", 0.1665, 0.6668, 0.5562], ["Ga", 0.3341, 0.0017, 0.5583], ["Ga", 0.1685, 0.1673, 0.5569], ["Ga", 0.3344, 0.5005, 0.5573], ["Ga", 0.4988, 0.8339, 0.5579], ["Ga", 0.4991, 0.3336, 0.5572], ["Ga", 0.6658, 0.6662, 0.5568], ["Ga", 0.8329, 1.0, 0.558], ["Ga", 0.6659, 0.1656, 0.5582], ["Ga", 0.8329, 0.5009, 0.5566], ["Ga", 0.9997, 0.833, 0.557], ["Ga", 0.9997, 0.3335, 0.5577], ["N", 0.0, 0.5, 0.5431], ["N", 0.1667, 0.8333, 0.5431], ["N", 0.0, 0.0, 0.5431], ["N", 0.1667, 0.3333, 0.5431], ["N", 0.3333, 0.6667, 0.5431], ["N", 0.3333, 0.1667, 0.5431], ["N", 0.5, 0.5, 0.5431], ["N", 0.6667, 0.8333, 0.5431], ["N", 0.5, 0.0, 0.5431], ["N", 0.6667, 0.3333, 0.5431], ["N", 0.8333, 0.6667, 0.5431], ["N", 0.8333, 0.1667, 0.5431], ["Ga", 0.0, 0.5, 0.5003], ["Ga", 0.1667, 0.8333, 0.5003], ["Ga", 0.0, 0.0, 0.5003], ["Ga", 0.1667, 0.3333, 0.5003], ["Ga", 0.3333, 0.6667, 0.5003], ["Ga", 0.3333, 0.1667, 0.5003], ["Ga", 0.5, 0.5, 0.5003], ["Ga", 0.6667, 0.8333, 0.5003], ["Ga", 0.5, 0.0, 0.5003], ["Ga", 0.6667, 0.3333, 0.5003], ["Ga", 0.8333, 0.6667, 0.5003], ["Ga", 0.8333, 0.1667, 0.5003], ["N", 0.1667, 0.6667, 0.4863], ["N", 0.3333, 1.0, 0.4863], ["N", 0.1667, 0.1667, 0.4863], ["N", 0.3333, 0.5, 0.4863], ["N", 0.5, 0.8333, 0.4863], ["N", 0.5, 0.3333, 0.4863], ["N", 0.6667, 0.6667, 0.4863], ["N", 0.8333, 1.0, 0.4863], ["N", 0.6667, 0.1667, 0.4863], ["N", 0.8333, 0.5, 0.4863], ["N", 0.0, 0.8333, 0.4863], ["N", 1.0, 0.3333, 0.4863], ["Ga", 0.1667, 0.6667, 0.4435], ["Ga", 0.3333, 1.0, 0.4435], ["Ga", 0.1667, 0.1667, 0.4435], ["Ga", 0.3333, 0.5, 0.4435], ["Ga", 0.5, 0.8333, 0.4435], ["Ga", 0.5, 0.3333, 0.4435], ["Ga", 0.6667, 0.6667, 0.4435], ["Ga", 0.8333, 1.0, 0.4435], ["Ga", 0.6667, 0.1667, 0.4435], ["Ga", 0.8333, 0.5, 0.4435], ["Ga", 0.0, 0.8333, 0.4435], ["Ga", 1.0, 0.3333, 0.4435], ["N", 0.0, 0.5, 0.4294], ["N", 0.1667, 0.8333, 0.4294], ["N", 0.0, 0.0, 0.4294], ["N", 0.1667, 0.3333, 0.4294], ["N", 0.3333, 0.6667, 0.4294], ["N", 0.3333, 0.1667, 0.4294], ["N", 0.5, 0.5, 0.4294], ["N", 0.6667, 0.8333, 0.4294], ["N", 0.5, 0.0, 0.4294], ["N", 0.6667, 0.3333, 0.4294], ["N", 0.8333, 0.6667, 0.4294], ["N", 0.8333, 0.1667, 0.4294], ["Ga", 0.0, 0.5, 0.3866], ["Ga", 0.1667, 0.8333, 0.3866], ["Ga", 0.0, 0.0, 0.3866], ["Ga", 0.1667, 0.3333, 0.3866], ["Ga", 0.3333, 0.6667, 0.3866], ["Ga", 0.3333, 0.1667, 0.3866], ["Ga", 0.5, 0.5, 0.3866], ["Ga", 0.6667, 0.8333, 0.3866], ["Ga", 0.5, 0.0, 0.3866], ["Ga", 0.6667, 0.3333, 0.3866], ["Ga", 0.8333, 0.6667, 0.3866], ["Ga", 0.8333, 0.1667, 0.3866], ["N", 0.1667, 0.6667, 0.3726], ["N", 0.3333, 1.0, 0.3726], ["N", 0.1667, 0.1667, 0.3726], ["N", 0.3333, 0.5, 0.3726], ["N", 0.5, 0.8333, 0.3726], ["N", 0.5, 0.3333, 0.3726], ["N", 0.6667, 0.6667, 0.3726], ["N", 0.8333, 1.0, 0.3726], ["N", 0.6667, 0.1667, 0.3726], ["N", 0.8333, 0.5, 0.3726], ["N", 0.0, 0.8333, 0.3726], ["N", 1.0, 0.3333, 0.3726], ["H", 0.3333, 1.0, 0.3503], ["H", 0.1667, 0.1667, 0.3503], ["H", 0.3333, 0.5, 0.3503], ["H", 0.5, 0.8333, 0.3503], ["H", 0.6667, 0.6667, 0.3503], ["H", 0.6667, 0.1667, 0.3503], ["H", 0.8333, 0.5, 0.3503], ["H", 0.0, 0.8333, 0.3503], ["H", 1.0, 0.3333, 0.3503], ["Ga", 0.0062, 0.5018, 0.0005], ["Ga", 0.1679, 0.8307, 0.0019], ["Ga", 0.0007, 0.9999, 0.0021], ["Ga", 0.1663, 0.3255, 0.9952], ["Ga", 0.3343, 0.6723, 0.9999], ["Ga", 0.3281, 0.1589, 0.9971], ["Ga", 0.5003, 0.4961, 0.0071], ["Ga", 0.6708, 0.8351, 0.0034], ["Ga", 0.4992, 0.0049, 0.0001], ["Ga", 0.6724, 0.3335, 0.9964], ["Ga", 0.8384, 0.6685, 0.9998], ["Ga", 0.8333, 0.1608, 0.9973], ["N", 0.1702, 0.6671, 0.0161], ["N", 0.3329, 0.0008, 0.0149], ["N", 0.1703, 0.168, 0.0136], ["N", 0.3323, 0.4988, 0.0119], ["N", 0.5027, 0.837, 0.0138], ["N", 0.4996, 0.3273, 0.0119], ["N", 0.6678, 0.6635, 0.0148], ["N", 0.8351, 0.0009, 0.0161], ["N", 0.6707, 0.1683, 0.0128], ["N", 0.8351, 0.5001, 0.0133], ["N", 0.0016, 0.8325, 0.0148], ["N", 0.0025, 0.3293, 0.0117], ["Ga", 0.1667, 0.6668, 0.0576], ["Ga", 0.3332, 0.0003, 0.0569], ["Ga", 0.1679, 0.1677, 0.0561], ["Ga", 0.3303, 0.4994, 0.0566], ["Ga", 0.4997, 0.8344, 0.0567], ["Ga", 0.5, 0.3294, 0.0564], ["Ga", 0.6686, 0.6676, 0.0579], ["Ga", 0.8343, 0.0017, 0.0576], ["Ga", 0.6681, 0.1671, 0.0557], ["Ga", 0.8334, 0.4997, 0.056], ["Ga", 0.0004, 0.8333, 0.0571], ["Ga", 0.0001, 0.3318, 0.0553], ["N", 0.0, 0.5, 0.0708], ["N", 0.1667, 0.8333, 0.0708], ["N", 0.0, 0.0, 0.0708], ["N", 0.1667, 0.3333, 0.0708], ["N", 0.3333, 0.6667, 0.0708], ["N", 0.3333, 0.1667, 0.0708], ["N", 0.5, 0.5, 0.0708], ["N", 0.6667, 0.8333, 0.0708], ["N", 0.5, 0.0, 0.0708], ["N", 0.6667, 0.3333, 0.0708], ["N", 0.8333, 0.6667, 0.0708], ["N", 0.8333, 0.1667, 0.0708], ["Ga", 0.0, 0.5, 0.1137], ["Ga", 0.1667, 0.8333, 0.1137], ["Ga", 0.0, 0.0, 0.1137], ["Ga", 0.1667, 0.3333, 0.1137], ["Ga", 0.3333, 0.6667, 0.1137], ["Ga", 0.3333, 0.1667, 0.1137], ["Ga", 0.5, 0.5, 0.1137], ["Ga", 0.6667, 0.8333, 0.1137], ["Ga", 0.5, 0.0, 0.1137], ["Ga", 0.6667, 0.3333, 0.1137], ["Ga", 0.8333, 0.6667, 0.1137], ["Ga", 0.8333, 0.1667, 0.1137], ["N", 0.1667, 0.6667, 0.1277], ["N", 0.3333, 1.0, 0.1277], ["N", 0.1667, 0.1667, 0.1277], ["N", 0.3333, 0.5, 0.1277], ["N", 0.5, 0.8333, 0.1277], ["N", 0.5, 0.3333, 0.1277], ["N", 0.6667, 0.6667, 0.1277], ["N", 0.8333, 1.0, 0.1277], ["N", 0.6667, 0.1667, 0.1277], ["N", 0.8333, 0.5, 0.1277], ["N", 0.0, 0.8333, 0.1277], ["N", 1.0, 0.3333, 0.1277], ["Ga", 0.1667, 0.6667, 0.1705], ["Ga", 0.3333, 1.0, 0.1705], ["Ga", 0.1667, 0.1667, 0.1705], ["Ga", 0.3333, 0.5, 0.1705], ["Ga", 0.5, 0.8333, 0.1705], ["Ga", 0.5, 0.3333, 0.1705], ["Ga", 0.6667, 0.6667, 0.1705], ["Ga", 0.8333, 1.0, 0.1705], ["Ga", 0.6667, 0.1667, 0.1705], ["Ga", 0.8333, 0.5, 0.1705], ["Ga", 0.0, 0.8333, 0.1705], ["Ga", 1.0, 0.3333, 0.1705], ["N", 0.0, 0.5, 0.1845], ["N", 0.1667, 0.8333, 0.1845], ["N", 0.0, 0.0, 0.1845], ["N", 0.1667, 0.3333, 0.1845], ["N", 0.3333, 0.6667, 0.1845], ["N", 0.3333, 0.1667, 0.1845], ["N", 0.5, 0.5, 0.1845], ["N", 0.6667, 0.8333, 0.1845], ["N", 0.5, 0.0, 0.1845], ["N", 0.6667, 0.3333, 0.1845], ["N", 0.8333, 0.6667, 0.1845], ["N", 0.8333, 0.1667, 0.1845], ["Ga", 0.0, 0.5, 0.2273], ["Ga", 0.1667, 0.8333, 0.2273], ["Ga", 0.0, 0.0, 0.2273], ["Ga", 0.1667, 0.3333, 0.2273], ["Ga", 0.3333, 0.6667, 0.2273], ["Ga", 0.3333, 0.1667, 0.2273], ["Ga", 0.5, 0.5, 0.2273], ["Ga", 0.6667, 0.8333, 0.2273], ["Ga", 0.5, 0.0, 0.2273], ["Ga", 0.6667, 0.3333, 0.2273], ["Ga", 0.8333, 0.6667, 0.2273], ["Ga", 0.8333, 0.1667, 0.2273], ["N", 0.1667, 0.6667, 0.2413], ["N", 0.3333, 1.0, 0.2413], ["N", 0.1667, 0.1667, 0.2413], ["N", 0.3333, 0.5, 0.2413], ["N", 0.5, 0.8333, 0.2413], ["N", 0.5, 0.3333, 0.2413], ["N", 0.6667, 0.6667, 0.2413], ["N", 0.8333, 1.0, 0.2413], ["N", 0.6667, 0.1667, 0.2413], ["N", 0.8333, 0.5, 0.2413], ["N", 0.0, 0.8333, 0.2413], ["N", 1.0, 0.3333, 0.2413], ["H", 0.3333, 1.0, 0.2636], ["H", 0.1667, 0.1667, 0.2636], ["H", 0.3333, 0.5, 0.2636], ["H", 0.5, 0.8333, 0.2636], ["H", 0.6667, 0.6667, 0.2636], ["H", 0.6667, 0.1667, 0.2636], ["H", 0.8333, 0.5, 0.2636], ["H", 0.0, 0.8333, 0.2636], ["H", 1.0, 0.3333, 0.2636], ["Pr", 0.371, 0.0455, 0.7718], ["O", 0.8418, 0.1743, 0.6569], ["Pr", 0.0826, 0.1857, 0.8153], ["O", 0.3056, 0.9554, 0.9142], ["O", 0.453, 0.1747, 0.8636], ["O", 0.5658, 0.7917, 0.8419], ["Pr", 0.7219, 0.8818, 0.7998], ["Pr", 0.8837, 0.6169, 0.6921], ["O", 0.8256, 0.4511, 0.8513], ["O", 0.4731, 0.0139, 0.9603], ["O", 0.3942, 0.9163, 0.8075], ["O", 0.8131, 0.3062, 0.7801], ["O", 0.1881, 0.439, 0.8952], ["O", 0.9823, 0.9974, 0.9629], ["O", 0.9925, 0.8628, 0.7007], ["Be", 0.0701, 0.8551, 0.8042], ["O", 0.1, 0.3539, 0.7847], ["O", 0.4998, 0.5359, 0.8776], ["Pr", 0.9424, 0.2581, 0.7468], ["O", 0.9272, 0.0672, 0.7739], ["O", 0.1319, 0.843, 0.7715], ["Be", 0.0473, 0.6952, 0.7571], ["O", 0.4725, 0.6634, 0.7279], ["O", 0.1604, 0.8054, 0.6525], ["O", 0.9379, 0.3896, 0.8994], ["Pr", 0.355, 0.5314, 0.9286], ["O", 0.0294, 0.7203, 0.8256], ["Be", 0.0933, 0.1718, 0.6672], ["Pr", 0.5694, 0.396, 0.8366], ["Pr", 0.3353, 0.5703, 0.8535], ["O", 0.157, 0.1248, 0.9081], ["Be", 0.4643, 0.7741, 0.747], ["Pr", 0.6657, 0.3837, 0.7537], ["O", 0.0939, 0.5876, 0.7575], ["Pr", 0.5708, 0.9142, 0.931], ["Be", 0.8071, 0.678, 0.7725], ["O", 0.7098, 0.7305, 0.7581], ["O", 0.0449, 0.03, 0.6524], ["Be", 0.1005, 0.5214, 0.894], ["O", 0.6325, 0.0825, 0.8975], ["O", 0.1811, 0.8287, 0.9615], ["O", 0.8063, 0.6935, 0.6522], ["Be", 0.8311, 0.1388, 0.839], ["Pr", 0.6622, 0.199, 0.6854], ["O", 0.4404, 0.38, 0.7563], ["O", 0.63, 0.7919, 0.6539], ["O", 0.7607, 0.5466, 0.7946], ["O", 0.2478, 0.0895, 0.7296], ["O", 0.2731, 0.6341, 0.6529], ["O", 0.046, 0.1664, 0.6996], ["O", 0.0393, 0.5382, 0.962], ["Be", 0.7131, 0.7124, 0.9491], ["O", 0.7581, 0.6405, 0.8459], ["O", 0.3699, 0.2076, 0.6577], ["O", 0.8322, 0.9497, 0.9163], ["O", 0.1773, 0.4456, 0.7246], ["Pr", 0.7098, 0.7697, 0.8778], ["O", 0.3034, 0.12, 0.9568], ["Be", 0.6261, 0.6874, 0.7293], ["Pr", 0.0108, 0.9366, 0.7479], ["Pr", 0.2277, 0.0348, 0.8648], ["Pr", 0.8659, 0.518, 0.9285], ["O", 0.6912, 0.6886, 0.6996], ["O", 0.6682, 0.4457, 0.8942], ["Pr", 0.048, 0.3921, 0.6789], ["O", 0.834, 0.6884, 0.9595], ["O", 0.5248, 0.5021, 0.6556], ["Be", 0.3175, 0.9739, 0.9489], ["Pr", 0.5052, 0.9673, 0.8538], ["Pr", 0.0036, 0.4908, 0.8076], ["O", 0.8724, 0.0231, 0.842], ["O", 0.1892, 0.3136, 0.9547], ["O", 0.4141, 0.7727, 0.8957], ["O", 0.9956, 0.5379, 0.6521], ["O", 0.5631, 0.2368, 0.7983], ["O", 0.1515, 0.6623, 0.9147], ["O", 0.2431, 0.8345, 0.8653], ["O", 0.2635, 0.6281, 0.8103], ["O", 0.9038, 0.702, 0.8941], ["O", 0.1647, 0.0206, 0.8143], ["Be", 0.5762, 0.0099, 0.7308], ["O", 0.3281, 0.688, 0.9601], ["Be", 0.2754, 0.8006, 0.8986], ["Pr", 0.221, 0.9904, 0.6818], ["O", 0.5787, 0.1451, 0.7381], ["Be", 0.1489, 0.6658, 0.6633], ["Be", 0.6527, 0.654, 0.6654], ["O", 0.6986, 0.0993, 0.8205], ["Be", 0.9223, 0.3987, 0.8644], ["O", 0.6835, 0.3433, 0.9568], ["Be", 0.5524, 0.4832, 0.9044], ["Be", 0.2706, 0.2233, 0.9345], ["Be", 0.373, 0.7744, 0.7999], ["Be", 0.146, 0.5714, 0.7278], ["O", 0.9488, 0.2913, 0.8438], ["Pr", 0.0416, 0.8892, 0.9278], ["O", 0.483, 0.9871, 0.659], ["O", 0.3384, 0.3938, 0.8219], ["Pr", 0.9935, 0.2156, 0.9161], ["O", 0.1413, 0.6483, 0.6992], ["O", 0.9013, 0.8076, 0.7967], ["Pr", 0.4485, 0.7827, 0.6845], ["O", 0.6662, 0.3578, 0.6518], ["Pr", 0.3344, 0.5051, 0.7756], ["Pr", 0.5315, 0.2117, 0.9165], ["Pr", 0.8358, 0.9392, 0.6826], ["Be", 0.5404, 0.3679, 0.6661], ["Be", 0.857, 0.6694, 0.8186], ["O", 0.8985, 0.658, 0.746], ["O", 0.4291, 0.8782, 0.7327], ["Be", 0.8095, 0.5678, 0.8701], ["O", 0.4829, 0.7656, 0.7795], ["O", 0.608, 0.6316, 0.9258], ["Be", 0.1181, 0.7074, 0.8509], ["O", 0.5637, 0.3591, 0.701], ["O", 0.1745, 0.3138, 0.6529], ["O", 0.8253, 0.116, 0.9579], ["O", 0.6895, 0.0025, 0.7122], ["O", 0.4174, 0.352, 0.923], ["Be", 0.6897, 0.2103, 0.8008], ["Pr", 0.342, 0.3275, 0.712], ["Be", 0.1759, 0.6748, 0.9493], ["O", 0.0948, 0.5613, 0.8599], ["O", 0.6965, 0.8335, 0.9637], ["O", 0.861, 0.3703, 0.7106], ["Be", 0.8391, 0.9761, 0.9513]]}, "definitions": "The barrier for holes is the channel's valence edge less the insulator's, and that for electrons is the insulator's conduction edge less the channel's. By our own rule, the glass's valence edge passes over one filled level for every 20 anions, which in oxides usually puts it 0.2 to 0.7 eV under the highest, and with nitrogen can put it further. Its conduction edge passes over up to as many empty levels that are spread over fewer than ten atoms.", "run_times": ["r²SCAN and HSE06 on the channel's crystal in our DFT code (4 atoms): 11 s on 16 vCPUs (Intel Xeon).", "melt, quench and vibrations of the glass with PET-MAD, 6 runs (108 atoms): 1,600 to 2,698 s each on 4 vCPUs (AMD EPYC).", "r²SCAN relaxation of the glass in our DFT code, 6 runs (108 atoms): 219 to 462 s each on 16 vCPUs (Intel Xeon).", "levels of the glass in our DFT code, once with HSE06 and twice with dielectric-dependent PBE0, 6 runs (108 atoms): 269 to 442 s each on 16 vCPUs (Intel Xeon).", "melt and quench of the insulator on the channel with PET-MAD, 10 runs (294 atoms): 1,311 to 3,150 s each on 16 vCPUs (AMD EPYC).", "r²SCAN relaxation of the stack in our DFT code, 10 runs (384 atoms): 523 to 1,218 s each on 16 vCPUs (Intel Xeon)."]}